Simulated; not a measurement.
{"formula": "SnCl2", "space_group": "Pnma", "property": "relaxed structure and ground state", "method": {"name": "BLYP", "program": "dft", "in_general": "The crystal is relaxed with density functional theory in a plane-wave PAW code, using BLYP, a GGA functional, with spin. DFT starts from a learned potential's guess (PET-MAD or PET-OMat) where that lies near the starting structure, and from the starting structure too where the guess goes far. A few collinear magnetic orders are tried wherever a moment survives, and the relaxation keeps the starting symmetry unless such an order lowers it. All this is at 0 K, for perfectly ordered crystals, without zero-point energy, spin–orbit coupling, a Hubbard U or long-range dispersion forces."}, "caution": "Some of these results are doubtful; see the notes after them.", "structure": {"cell": {"a": 8.268, "b": 4.352, "c": 17.791}, "sites": [["Sn", "4c", 0.23, 0.25, 0.0063], ["Cl", "4c", -0.0186, 0.25, 0.9139], ["Cl", "4c", 0.1394, 0.25, 0.4285]], "relaxed_in": "BLYP", "starting_structure": "a measured one from the Crystallography Open Database", "before_relaxation": {"space_group": "Pnma", "cell": {"a": 7.793, "b": 4.43, "c": 9.207}, "sites": [["Sn", "4c", 0.231, 0.25, 0.074], ["Cl", "4c", 0.022, 0.25, 0.845], ["Cl", "4c", 0.144, 0.25, 0.425]]}}, "values": {"volume_Å3_per_atom": 53.34, "density_g_per_cm3": 1.97, "formation_energy_eV_per_atom": -1.073, "band_gap_eV": 2.94, "least_direct_gap_eV": 3.05, "magnetic_order": "none"}, "measured": ["The calculation began from the structure of COD 2310517 (Acta Crystallographica 14, 1002, 1961)."], "notes_on_the_results": {"notes": ["Relaxed SnCl₂: space group Pnma, 12 atoms in the primitive cell, 53.34 Å³ per atom, 1.97 g/cm³", "Neighbours: Sn has 5 Cl (1 at 2.63, 2 at 2.80 and 2 at 3.13 Å) [1 more Cl at 3.58 Å]. Cl1 has 3 Sn (1 at 2.63 and 2 at 3.13 Å). Cl2 has 2 Sn at 2.80 Å (102° apart).", "The strongest bonds, judged by their lengths, form chains, and the shortest contact between those is Sn–Cl at 3.13 Å.", "DFT ends in this structure from a learned potential's guess, which lay near the starting structure.", "Formation energy: −1.073 eV per atom, from grey Sn (space group Fd-3m) and Cl₂ molecules.", "Magnetism: no moments survive from a start with parallel spins.", "Band gap (BLYP): 2.94 eV, indirect, from a point near k = (0, 0.27, 0.17) to Γ. The least direct gap is 3.05 eV, at Γ. Here k is in the reciprocal axes of the conventional cell."], "on_the_method": {"caveats": ["Its layers, chains or molecules are all but unbound in this functional, so its volume probably depends on where the relaxation stopped."]}}, "run_times": {"this_calculation": ["BLYP single point (12 atoms, 36 k-points, spin-polarised): 16 s on 4 vCPUs (Intel Xeon).", "BLYP relaxation, unconverged (12 atoms, 36 k-points, 30 steps): 3.2 min on 4 vCPUs (Intel Xeon).", "BLYP relaxation, 2 runs (12 atoms): 14 s (18 k-points, 2 steps) and 54 s (16 k-points, 11 steps) on 4 vCPUs.", "BLYP relaxation (12 atoms, 72 k-points, 2 steps): 10 s on 16 vCPUs (AMD EPYC).", "BLYP single point with band energies, 2 runs (12 atoms, 18 k-points): 12 s (bands at 19 k-points) and 22 s (bands at 46 k-points) on 4 vCPUs (AMD EPYC).", "Together these used 23 vCPU-minutes."]}}